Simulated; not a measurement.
{"formula": "C12H17ClN4O", "space_group": "P-1", "property": "Bader charges", "method": {"name": "r²SCAN+rVV10, with Bader's analysis of the density", "program": "our DFT code", "known_error": "In our tests on over 100 crystals, our DFT code's and VASP's mean charges of an element differed by 0.01 e in the median, and by about 0.3 e at most, in perchlorates, where our DFT code's match a calculation with all the electrons."}, "notes": ["Sites are numbered by element in the order of the structure's list, and are given only where an element's atoms differ by 0.05 e or more.", "A Bader charge is not an oxidation state: in a salt it's usually smaller, and in an alloy it also counts how the atoms share the space.", "Our own script averages the atoms' charges, and gives any maximum of the density on a bond between two like atoms of a non-metal or metalloid to those atoms.", "The remaining notes are on the crystal's structure and ground state.", "In a crystal of molecules, the gap in r²SCAN+rVV10 was typically 35 to 45% narrower than by G₀W₀ in our tests."], "structure": {"cell": {"a": 8.337, "b": 8.534, "c": 8.738, "alpha": 83.89, "beta": 84.55, "gamma": 91.01}, "sites": [["C", "2i", 0.0279, 0.2511, 0.0953], ["C", "2i", 0.085, 0.6321, 0.2927], ["C", "2i", 0.0809, 0.8111, 0.2872], ["C", "2i", 0.0962, 0.9838, 0.8057], ["C", "2i", 0.1487, 0.8669, 0.4295], ["C", "2i", 0.2156, 0.212, 0.6363], ["C", "2i", 0.2587, 0.5793, 0.2993], ["C", "2i", 0.2427, 0.7506, 0.855], ["C", "2i", 0.2513, 0.9164, 0.829], ["C", "2i", 0.3215, 0.8135, 0.4375], ["C", "2i", 0.3324, 0.6353, 0.4379], ["C", "2i", 0.3942, 1.0005, 0.8571], ["H", "2i", 0.0112, 0.5769, 0.3953], ["H", "2i", 0.0342, 0.5926, 0.1925], ["H", "2i", 0.0733, 0.8179, 0.5342], ["H", "2i", 0.157, 0.8628, 0.1849], ["H", "2i", 0.1474, 0.4447, 0.9819], ["H", "2i", 0.1436, 0.9952, 0.4226], ["H", "2i", 0.1723, 0.2639, 0.5288], ["H", "2i", 0.2558, 0.269, -0.0067], ["H", "2i", 0.2619, 0.4509, 0.3026], ["H", "2i", 0.269, 0.5772, 0.5455], ["H", "2i", 0.2673, 0.305, 0.6947], ["H", "2i", 0.3102, 0.1307, 0.6076], ["H", "2i", 0.3313, 0.6276, 0.1929], ["H", "2i", 0.3708, 0.8522, 0.5393], ["H", "2i", 0.3952, 0.8699, 0.3358], ["H", "2i", 0.4583, 0.6014, 0.4368], ["H", "2i", 0.5029, 0.9293, 0.8595], ["O", "2i", 0.4017, 0.1388, 0.8858], ["N", "2i", 0.0399, 0.0997, 0.1463], ["N", "2i", 0.0819, 0.1281, 0.7307], ["N", "2i", 0.1106, 0.6648, 0.8888], ["N", "2i", 0.1594, 0.3317, 0.0296], ["Cl", "2i", 0.4193, 0.6434, 0.8457]], "relaxed_in": "r²SCAN+rVV10", "starting_structure": "a measured one from the Crystallography Open Database"}, "values": {"mean_charges_e": {"C": 0.45, "H": 0.07, "O": -1.21, "N": -1.3, "Cl": -0.21}, "charges_of_unlike_sites_e": {"C1": 1.69, "C2": 0.01, "C3": 0.35, "C4": 1.16, "C5": 0.01, "C6": 0.35, "C7": 0.02, "C8": 0.75, "C9": -0.01, "C10": 0.02, "C11": 0.02, "C12": 0.97, "H1": -0.02, "H2": 0.02, "H3": -0.02, "H4": 0.06, "H5": 0.49, "H6": 0.01, "H7": 0.03, "H8": 0.51, "H9": 0.0, "H10": -0.02, "H11": 0.06, "H12": 0.05, "H13": 0.01, "H14": -0.01, "H15": 0.01, "H16": 0.0, "H17": 0.07, "N1": -1.31, "N2": -1.25, "N3": -1.3, "N4": -1.32}, "mean_basin_volumes_Å3": {"C": 7.6, "H": 6.1, "O": 17.1, "N": 14.2, "Cl": 30.2}}, "ground_state": {"method": "r²SCAN+rVV10", "program": "our DFT code", "energy_above_hull_meV_per_atom": 189, "magnetic_order": "none"}, "notes_on_the_results": {"notes": ["The basins leave out 3% of the cell, where the density is under 0.001 electrons per bohr³."]}, "run_times": {"this_property": ["Our DFT code, r²SCAN+rVV10 single point with Bader charges (70 atoms, 80 k-points): 42 s on 16 vCPUs (AMD EPYC)."]}}